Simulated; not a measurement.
{"formula": "Sr2InTiS5", "space_group": "Cmc2_1", "property": "orbital make-up of the electronic states", "method": {"name": "r²SCAN, with Löwdin's projections of the states", "program": "our DFT code", "known_error": "In our tests on 61 crystals, our DFT code and VASP agreed within 0.05 eV on a centre and 1 point on a share nine times in ten, but another choice of orbitals often changes a share by 10 to 60% of itself, and typically moves a centre by 0.1 eV, or by 0.3 for an early metal's d and 0.7 for a metal's p."}, "notes": ["Our DFT code projects the states on free atoms' orbitals, made orthogonal by Löwdin's method, and our own script averages over energy, so counts and shares are approximate.", "A shell's centre is the mean energy of the middle 80% of its filled states, over all its element's atoms, and its marks are the means around their 10% and 90% points. Its count includes its share of the bonds, so a formally empty shell has one too.", "Energies are from the valence-band top, and states are counted down to −17 eV. A shell may have gaps between its marks, so its centre is a mean and needn't be a level. Weight in a distant band can pull a mark far out, and the centre too.", "The shares of the highest filled and the lowest empty state are means over any states that are degenerate with them. Those within 0.3 eV can differ, since a flatter band nearby can outweigh that state.", "The rest of the states lies in shells that aren't named, such as most elements' outer s, or in no orbital, as between the atoms. Most metals' empty p shells aren't projected on, so their neighbours' counts and shares take in part of that weight.", "The empty d shell of Sr is projected on for the shares, and not for the counts.", "The d shell of Sr is wide enough to take in part of the neighbours' states, so its weight in the filled states can be too high.", "These states are calculated without spin–orbit coupling, which would split In 5p.", "The remaining notes are on the crystal's structure and ground state.", "r²SCAN can choose the wrong magnetic order, or give one to a crystal that really has none."], "caution": "The crystal's structure or ground state is in some doubt; see the notes after the results.", "structure": {"cell": {"a": 3.955, "b": 17.092, "c": 12.392}, "sites": [["Sr", "4a", 0, 0.1154, 0], ["Sr", "4a", 0, 0.1392, 0.3812], ["In", "4a", 0, 0.4486, 0.2376], ["Ti", "4a", 0, 0.2192, 0.663], ["S", "4a", 0, 0.0578, 0.6225], ["S", "4a", 0, 0.2858, 0.0358], ["S", "4a", 0, 0.3076, 0.3033], ["S", "4a", 0, 0.3562, 0.683], ["S", "4a", 0, 0.4938, 0.9131]], "relaxed_in": "r²SCAN", "starting_structure": "a calculated one from the Alexandria database"}, "values": {"filled_shells": {"In 5s": {"electrons_per_atom": 0.9, "centre_eV": -7.94, "lower_mark_eV": -14.1, "upper_mark_eV": -5.0}, "In 5p": {"electrons_per_atom": 1.6, "centre_eV": null, "lower_mark_eV": null, "upper_mark_eV": -3.1}, "Ti 3d": {"electrons_per_atom": 2.6, "centre_eV": -2.32, "lower_mark_eV": -6.4, "upper_mark_eV": 0.0}, "S 3p": {"electrons_per_atom": 5.0, "centre_eV": -3.29, "lower_mark_eV": -5.1, "upper_mark_eV": -2.0}}, "shares_within_0.3_eV_of_the_valence_band_top_percent": {"Ti 3d": 87, "S 3p": 9, "Sr 4d": 2, "the rest": 2}, "shares_within_0.3_eV_of_the_conduction_band_bottom_percent": {"Ti 3d": 79, "S 3p": 12, "Sr 4d": 3, "In 5s": 1, "the rest": 4}, "shares_of_the_highest_filled_state_percent": {"Ti 3d": 87, "S 3p": 10, "Sr 4d": 1, "the rest": 2}, "shares_of_the_lowest_empty_state_percent": {"Ti 3d": 80, "S 3p": 10, "Sr 4d": 5, "In 5s": 1, "the rest": 4}}, "ground_state": {"method": "r²SCAN", "program": "our DFT code", "energy_above_hull_meV_per_atom": 58, "magnetic_order": "antiferromagnetic"}, "notes_on_the_results": {"notes": ["Part of In 5p lies far down, among the s bands, which pull its lower mark down to −13.6 eV, and can pull its centre too, which comes out at −7.31 eV, so neither is given as a value.", "The remaining notes are on the crystal's structure and ground state.", "Without a U, the gap in r²SCAN of a compound with moments on an open d shell can be several times too narrow."]}, "run_times": {"this_property": ["Our DFT code, r²SCAN single point with density of states, 2 runs (18 atoms, 192 k-points, 1,125-point k-mesh for the density of states, spin-polarised): 6.5 to 6.6 min each on 16 vCPUs (AMD EPYC).", "Of these, the runs added for the analysis of the shells (methods run: r²SCAN) used 1.8 vCPU-hours.", "Of these, the runs added for the analysis of the band edges (methods run: r²SCAN) used 1.7 vCPU-hours.", "A calculation may also rest on runs that weren't added for it."]}}